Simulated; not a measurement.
{"formula": "EuZn11", "space_group": "I4_1/amd", "property": "relaxed structure and formation energy", "method": {"name": "r²SCAN", "program": "dft", "known_error": "On alloys and other crystals with few anions or none in our tests, it missed measured formation enthalpies by 0.05 eV per atom and volumes by 1.5% on average. Its competing phases and elements may have used any of our builds. Put on one zero, their energies agreed within 0.13 meV per atom in nine of ten, but about one magnetic run in fifty ended in another state."}, "notes": ["A learned potential took the relaxation's first steps, and DFT finished it. No distortion of lower symmetry was looked for, except any that an order of spins or orbitals brings, so the crystal may be unstable against one.", "The hull is built from a list of measured and predicted phases of these elements, in the same method. Most of those were relaxed by a learned potential and then loosely by DFT, which in a few left the potential's cell as it was.", "The states at the Fermi level are averaged over about 0.1 eV.", "A label such as Zn1 counts that element's sites, in the structure's order.", "Our list of phases has no other structure of this formula, so none was compared.", "r²SCAN puts Eu's filled 4f levels too high, which narrows the gap of a compound of divalent Eu or closes it, and its volume can be 5% too small.", "r²SCAN can choose the wrong magnetic order in a metal."], "caution": "Some of these results are doubtful; see the notes after them.", "structure": {"origin_choice": 2, "cell": {"a": 10.522, "c": 6.765}, "sites": [["Eu", "4a", 0, 0.75, 0.125], ["Zn", "4b", 0, 0.25, 0.375], ["Zn", "8d", 0, 0, 0.5], ["Zn", "32i", 0.1222, 0.0436, 0.1796]], "relaxed_in": "r²SCAN", "before_relaxation": {"source": "a calculated one from the Materials Project", "space_group": "I4_1/amd", "origin_choice": 2, "cell": {"a": 10.539, "c": 6.772}, "sites": [["Eu", "4a", 0, 0.75, 0.125], ["Zn", "4b", 0, 0.25, 0.375], ["Zn", "8d", 0, 0, 0.5], ["Zn", "32i", 0.1221, 0.0441, 0.1793]]}}, "values": {"formation_energy_eV_per_atom": -0.235, "energy_above_hull_meV_per_atom": 0, "cohesive_energy_eV_per_atom": 1.77, "band_gap_eV": 0.0, "states_at_fermi_level_per_eV_per_atom": 0.2, "unenhanced_sommerfeld_coefficient_mJ_per_K2_per_mol_of_atoms": 0.47, "density_g_per_cm3": 7.73, "volume_Å3_per_atom": 15.6, "magnetic_order": "antiferromagnetic", "kind_of_order_is_decided_in_this_method": false, "net_moment_μB_per_formula_unit": 0.0, "dimensions_of_bonding": 3, "is_polar": false, "nearest_neighbours_Å": {"Zn–Zn": 2.56, "Eu–Zn": 3.26}, "neighbours": {"Eu": "22 Zn at 3.26 to 3.65 Å", "Zn1": "12 Zn (4 at 2.76 and 8 at 2.85 Å) and 2 Eu at 3.38 Å", "Zn2": "10 Zn (4 at 2.56, 4 at 2.60 and 2 at 2.76 Å) and 2 Eu at 3.65 Å", "Zn3": "10 Zn at 2.56 to 2.92 Å and 2 Eu at 3.26 and 3.37 Å"}, "lowest_mixture_of_other_formulas": [{"formula": "Eu4Zn51", "space_group": "R-3", "share_of_atoms": 0.887, "formation_energy_eV_per_atom": -0.227, "structure_is_from": "the Materials Project"}, {"formula": "EuZn5", "space_group": "P6/mmm", "share_of_atoms": 0.113, "formation_energy_eV_per_atom": -0.29, "structure_is_from": "the Materials Project"}], "energy_above_that_mixture_meV_per_atom": 0}, "notes_on_the_results": {"notes": ["The formation energy is relative to distorted bcc Eu (antiferromagnetic in r²SCAN) and hcp Zn.", "The relaxed crystal is itself among the listed phases, one from the Materials Project, and the Materials Project or the COD lists a sample in its space group.", "The magnetic order is undecided, since the lowest states are too close to rank with confidence."]}, "run_times": {"relaxation_and_ground_state": ["r²SCAN single point (24 atoms, 32 k-points, spin-polarised): 27 s on 4 vCPUs (AMD EPYC).", "r²SCAN single point, 8 runs (spin-polarised): from 12 s (24 atoms, 96 k-points, light settings) to 55 s (48 atoms, 108 k-points, light settings) on 16 vCPUs (AMD EPYC), summing to 4.1 min.", "r²SCAN relaxation (24 atoms, 96 k-points, spin-polarised, 6 steps): 27 s on 16 vCPUs (AMD EPYC).", "r²SCAN single point with band energies (24 atoms, 256 k-points, bands at 81 k-points, spin-polarised): 87 s on 16 vCPUs (AMD EPYC).", "Together these used 98 vCPU-minutes."]}}